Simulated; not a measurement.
{"formula": "Ca3WO6", "space_group": "P2_1/c", "property": "band gap under pressure", "method": {"name": "r²SCAN, from cells of slightly less and more volume with the shape and atoms relaxed, at 0 K", "program": "dft", "known_error": "In our tests of r²SCAN on nine mostly stiff crystals without moments, the gap's dE/d ln V was on average 1.0 eV from the measured one and its dE/dP 7 meV per GPa, though a soft crystal's error per GPa can be many times that."}, "notes": ["The slopes leave out spin–orbit coupling, which can change them.", "The remaining notes are on the crystal's structure and ground state.", "A real form can lie above another if it is made at high pressure or temperature. DFT can also misrank two forms, as r²SCAN puts rutile above anatase, and hcp Co above bcc.", "In a wide-gap oxide of Ti, V, Nb, Ta, Mo or W, the gap in r²SCAN is typically 0 to 15% below the measured edge of absorption, by our tests."], "caution": "Some of these results are doubtful; see the notes after them.", "structure": {"cell": {"a": 5.527, "b": 5.814, "c": 9.692, "beta": 124.47}, "sites": [["Ca", "2a", 0, 0, 0], ["Ca", "4e", 0.2265, 0.0585, 0.7431], ["W", "2d", 0.5, 0, 0.5], ["O", "4e", 0.1658, 0.1754, 0.4497], ["O", "4e", 0.2609, 0.7251, 0.4279], ["O", "4e", 0.3911, 0.0546, 0.2753]], "relaxed_in": "r²SCAN", "starting_structure": "a measured one from the Crystallography Open Database"}, "values": {"gap_slope_with_pressure_meV_per_GPa": 11.6, "gap_slope_with_log_volume_eV": -1.53, "least_direct_gap_slope_with_log_volume_eV": -0.76, "hydrostatic_bulk_modulus_GPa": 131}, "ground_state": {"method": "r²SCAN", "program": "dft", "energy_above_hull_meV_per_atom": 8, "band_gap_eV": 3.63, "band_gap_with_spin_orbit_eV": 3.56, "magnetic_order": "none"}, "notes_on_the_results": {"notes": ["With 2% less and more volume (steps of 0.02 in ln V), and the shape and atoms relaxed, the pressure changes by +2.75 and −2.51 GPa, which is a bulk modulus of 131 GPa. Each 1% of volume changes a by 0.33%, b by 0.27% and c by 0.41%, and the angles too.", "The r²SCAN gap changes by +30 meV when squeezed and by −31 meV when stretched, so dE/d ln V is −1.53 eV and dE/dP is 11.6 meV per GPa.", "The least direct gap changes by +15 meV when squeezed and by −16 meV when stretched, so its dE/d ln V is −0.76 eV and its dE/dP is 5.8 meV per GPa.", "A slope of under 1 eV in the volume is within the method's error, so even its sign is unsure.", "The remaining notes are on the crystal's structure and ground state.", "The crystal lies 8 meV per atom above another structure of this formula, one from the Materials Project in space group R-3."]}, "run_times": {"this_property": ["r²SCAN relaxation in a fixed cell, 7 runs (20 atoms, 150 k-points): from 18 s (1 step) to 96 s (7 steps) on 16 vCPUs, summing to 5.2 min.", "r²SCAN single point with band energies, 3 runs (20 atoms, 36 k-points, bands at 56 k-points): 8 to 14 s each on 16 vCPUs (Intel Xeon), summing to 35 s.", "Together these used 93 vCPU-minutes."]}}